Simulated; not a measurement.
{"formula": "LaBiCu2O2S2", "space_group": "P4mm", "property": "point defect", "of": {"defect": "S vacancy", "site": ["S", "1a", 0, 0, 0.5071]}, "method": {"name": "r²SCAN supercell at one k-point, searched from several starting structures in PBEsol, corrected for its size, and set against HSE06's band edges", "program": "VASP 6.6.1, with our DFT code for the band edges and the permittivity, and pydefect 0.10.1 for the correction", "known_error": "Seven anion vacancies' levels were 0.6 eV from measured ones on average; formation energies were 0.5 eV off for Schottky and Frenkel pairs, nearly all in halides, and a like calculation of neutral oxygen vacancies was 0.8 eV off."}, "notes": ["O₂ is taken as no richer than at 1000 K and 1 bar, and all else is at 0 K.", "The remaining notes are on the crystal's structure and ground state.", "r²SCAN binds monovalent Cu in oxides too weakly against divalent Cu and the metal, by about 0.1 eV for each Cu atom in our test against measurement. So it makes Cu₂O unstable against CuO and Cu, though the real one is stable.", "The ground state's two gaps alone don't show whether spin–orbit coupling has inverted the bands.", "r²SCAN puts Cu's and Ag's filled d levels too high, so such a compound's gap is typically 0.6 to 1.1 eV too narrow, and can close.", "With spin–orbit coupling a gap in r²SCAN is usually too narrow, unless the bands are inverted, so it needn't be nearer the real one than the gap without."], "caution": "Some of these results are doubtful; see the notes after them.", "values": {"host_band_gap_eV": 1.42, "stable_charges": [2, 0], "further_charges_may_be_stable": true, "transition_levels": [{"charges": "+2/0", "above_valence_band_eV": 0.76, "below_conduction_band_eV": 0.66}], "formation_energy_with_fermi_level_at_valence_band_top_eV": {"+2": 0.31, "0": 1.82}, "formation_energy_with_fermi_level_in_mid_gap_eV": 1.73, "growth_for_these_energies": {"favours_the_defect": "most", "chemical_potentials_from_elements_at_0_K_eV": {"S": -0.74}, "in_equilibrium_with": ["elemental Bi", "elemental Cu", "solid BiCuOS from OQMD", "solid LaCuOS from the Materials Project", "solid La₂O₂(SO₄) from the Materials Project"]}, "opposite_growth": {"chemical_potentials_from_elements_at_0_K_eV": {"S": -0.69}, "in_equilibrium_with": ["elemental Cu", "solid BiCuOS from OQMD", "solid LaCuOS from the Materials Project", "solid La₂O₂(SO₄) from the Materials Project", "solid BiCuS₂ from the Materials Project"], "adds_to_formation_energy_eV": 0.06}}, "structure": {"cell": {"a": 3.924, "c": 8.579}, "sites": [["La", "1a", 0, 0, 0], ["Bi", "1b", 0.5, 0.5, 0.2965], ["Cu", "2c", 0.5, 0, 0.6567], ["O", "2c", 0.5, 0, 0.1614], ["S", "1a", 0, 0, 0.5071], ["S", "1b", 0.5, 0.5, 0.8286]], "relaxed_in": "r²SCAN", "starting_structure": "a calculated one from the Open Quantum Materials Database"}, "ground_state": {"method": "r²SCAN", "program": "our DFT code", "energy_above_hull_meV_per_atom": 2, "magnetic_order": "none"}, "notes_on_the_results": {"notes": ["Charges from +2 to 0 were calculated, in a supercell of 64 atoms whose images lie 11.1 Å apart. There, at one mean-value k-point, away from Γ, VASP relaxed seven defect structures with PBEsol, and then, with r²SCAN, the best at each charge that the defect held. A relaxation stops, often at its first step in the second functional, once it is predicted to gain under 4 meV more in the first or 8 meV in the second, and that gain is counted. One that runs out of steps may have up to 50 meV left. The size correction (after Kumagai and Oba) uses a static permittivity of 22 to 44 by axis. Of two sites it is on the one that is lowest at a charge of +2, by 0.40 eV in PBEsol. Its other charges were started only there, and on another site its levels may differ.", "Aligned by the mean electrostatic potential, HSE06's valence-band top lies 0.66 eV below r²SCAN's, and its conduction-band bottom 0.01 eV above r²SCAN's, whose gap is 0.75 eV with the supercell's settings. These values leave out spin–orbit coupling, which narrows the ground state's gap by 0.22 eV. Unless it is said below, a deep level stays put while those edges move, so its depth changes by that edge's shift.", "The level (+2/0) takes more than one electron at once (negative U), and there the charge +1 lies 0.65 eV higher by a hydrogen-like estimate.", "At a charge of +2, its 4 nearest Cu (at first 2.34 Å away) move about 0.45 Å outwards. At a charge of 0, its 4 nearest Cu (at first 2.34 Å away) move about 0.25 Å inwards.", "These energies put the crystal 2 meV per atom above its competing phases of other formulas, which is within the functional's error, so it is taken as level with them, which narrows the chemical potentials' range or fixes them.", "No run was made at a negative charge, since the search stops where PBEsol shows no level of the defect's own for more electrons, so such a state isn't ruled out."]}, "run_times": {"this_property": ["Our DFT code, r²SCAN single point, 2 runs (8 atoms): 11 s (64 k-points) and 16 s (294 k-points) on 4 vCPUs (Intel Xeon).", "Our DFT code, HSE06 single point (8 atoms, 128 k-points): 41 s on 16 vCPUs (Intel Xeon).", "Our DFT code, r²SCAN single point with band energies (8 atoms, 128 k-points, bands at 4 k-points): 11 s on 4 vCPUs (Intel Xeon).", "Our DFT code, r²SCAN DFPT Γ-point phonons, permittivity and Born charges with their ground state (8 atoms, 294 k-points, further k-points of its own for the field's response): 53 s on 16 vCPUs (AMD EPYC).", "pydefect, finite-size charge corrections, 7 runs: 2 to 3 s each on 4 vCPUs, summing to 15 s.", "Its runs, timed or not, include those on the perfect crystal, and any on an element, but not those behind its hull of competing phases."]}}